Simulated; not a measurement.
{"formula": "HBO2", "space_group": "P2_1/c", "property": "effective masses", "method": {"name": "r²SCAN+rVV10 without spin–orbit coupling or phonons, as the bare bands' conductivity masses, averaged over each edge's carriers at 300 K", "program": "The DFT code and BoltzTraP2 26.3.1", "known_error": "We have no test on bands as narrow as its holes', whose masses depend strongly on the functional, and whose real carriers often hop as small polarons, while in our tests the electrons' masses of 12 semiconductors were 8% off HSE06's."}, "notes": ["A carrier's mass is the harmonic mean over directions.", "The distance to the next band is the least at one k-point, among the states within 0.1 eV of the edge.", "Coordinates of k are in the reciprocal axes of the conventional cell.", "The remaining notes are on the crystal's structure and ground state.", "The gap in r²SCAN+rVV10 is typically 20 to 30% too narrow, by our tests."], "values": {"electron_mass_mₑ": 0.57, "electron_masses_by_direction_mₑ": {"at 11° from [101]": 0.48, "at 12° from [10−1]": 0.6, "along b": 0.66}, "electron_density_of_states_mass_mₑ": 0.57, "effective_density_of_conduction_states_at_300_K_per_cm3": 1.1e+19, "conduction_bottom_at": "Γ", "distance_to_the_next_conduction_band_eV": 0.5, "hole_mass_mₑ": 14, "hole_masses_by_direction_mₑ": {"at 7° from [10−1]": 10, "along b": 16, "at 6° from [101]": 18}, "hole_density_of_states_mass_mₑ": 18, "effective_density_of_valence_states_at_300_K_per_cm3": 1.8e+21, "valence_top_at": "near k = (0.37, 0.21, −0.15)", "distance_to_the_next_valence_band_eV": 0.0}, "structure": {"cell": {"a": 6.716, "b": 8.848, "c": 6.809, "beta": 94.88}, "sites": [["H", "4e", 0.0672, 0.1327, 0.455], ["H", "4e", 0.1248, 0.1322, 0.0036], ["H", "4e", 0.3147, 0.0428, 0.9177], ["B", "4e", 0.1705, 0.6633, 0.9035], ["B", "4e", 0.3293, 0.0434, 0.2335], ["B", "4e", 0.4793, 0.7099, 0.7642], ["O", "4e", 0.0152, 0.7169, 1.0007], ["O", "4e", 0.183, 0.5132, 0.8604], ["O", "4e", 0.219, 0.0449, 0.0225], ["O", "4e", 0.3165, 0.7378, 0.3552], ["O", "4e", 0.3771, 0.1956, 0.2887], ["O", "4e", 0.497, 0.5587, 0.722]], "relaxed_in": "r²SCAN+rVV10", "starting_structure": "a measured one from the Crystallography Open Database"}, "ground_state": {"method": "r²SCAN+rVV10", "program": "dft", "energy_above_hull_meV_per_atom": 0, "magnetic_order": "none"}, "notes_on_the_results": {"notes": ["The remaining notes are on the crystal's structure and ground state.", "Its volume ends 5% smaller than in the measured structure from which it began. The calculation leaves out thermal and zero-point expansion."]}, "run_times": {"this_property": ["r²SCAN+rVV10 single point with band energies, 6 runs (48 atoms, 24 k-points): from 7 s (bands at 1 k-point) to 46 s (bands at 320 k-points) on 16 vCPUs (AMD EPYC), summing to 2.6 min.", "BoltzTraP2, band interpolation and Boltzmann transport (48 atoms, 11 bands, 382 irreducible k-points): 6 s on 4 vCPUs (AMD EPYC).", "Together these used 43 vCPU-minutes."]}}